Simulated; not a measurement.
{"formula": "TlYIn2Br6", "space_group": "R3", "property": "effective masses", "method": {"name": "r²SCAN+rVV10 without spin–orbit coupling or phonons, as the bare bands' conductivity masses, averaged over each edge's carriers at 300 K", "program": "The DFT code and BoltzTraP2 26.3.1"}, "notes": ["A carrier's mass is the harmonic mean over directions.", "The distance to the next band is the least at one k-point, among the states within 0.1 eV of the edge.", "Spin–orbit coupling on its heavy atoms can change the masses markedly.", "Coordinates of k are in the reciprocal axes of the conventional cell.", "The remaining notes are on the crystal's structure and ground state.", "The gap of a halide in r²SCAN+rVV10 is typically 25 to 35% too narrow, by our tests.", "With spin–orbit coupling a gap in r²SCAN+rVV10 is usually too narrow, so it needn't be nearer the real one than the gap without."], "caution": "Some of these results are doubtful; see the notes after them.", "values": {"electron_mass_mₑ": 1.3, "electron_masses_by_direction_mₑ": {"in the ab plane": 1.7, "along c": 0.85}, "electron_density_of_states_mass_mₑ": 4.0, "effective_density_of_conduction_states_at_300_K_per_cm3": 2e+20, "conduction_bottom_at": "near k = (0.44, −0.22, 1.33)", "distance_to_the_next_conduction_band_eV": 0.39, "hole_mass_mₑ": 3.3, "hole_masses_by_direction_mₑ": {"in the ab plane": 3.8, "along c": 2.6}, "hole_density_of_states_mass_mₑ": 3.6, "effective_density_of_valence_states_at_300_K_per_cm3": 1.7e+20, "valence_top_at": "zone-boundary point k = (0, 0, 1.5)", "distance_to_the_next_valence_band_eV": 0.11}, "structure": {"cell": {"a": 8.284, "c": 17.679}, "sites": [["Tl", "3a", 0, 0, 0], ["Y", "3a", 0, 0, 0.4716], ["In", "3a", 0, 0, 0.2366], ["In", "3a", 0, 0, 0.7619], ["Br", "9b", 0.017, 0.4108, 0.2165], ["Br", "9b", 0.0731, 0.6662, 0.0361]], "relaxed_in": "r²SCAN+rVV10", "starting_structure": "a calculated one from the Alexandria database"}, "ground_state": {"method": "r²SCAN+rVV10", "program": "dft", "energy_above_hull_meV_per_atom": 60, "magnetic_order": "none"}, "notes_on_the_results": {"notes": ["The remaining notes are on the crystal's structure and ground state.", "The crystal's relaxation moved far from the starting structure."], "on_the_method": {"known_error": "We have no test on bands as narrow as its holes', whose masses depend strongly on the functional, and whose real carriers often hop as small polarons."}}, "run_times": {"this_property": ["r²SCAN+rVV10 single point with band energies, 2 runs (10 atoms, 3×3×3 k-mesh): 8 s (bands at 1 k-point) and 11 s (bands at 30 k-points) on 4 vCPUs (Intel Xeon).", "r²SCAN+rVV10 single point with band energies, 4 runs (10 atoms, 3×3×3 k-mesh): from 13 s to 28 s (both of those: bands at 320 k-points) on 16 vCPUs, summing to 79 s.", "BoltzTraP2, band interpolation and Boltzmann transport (10 atoms, 4 bands, 474 irreducible k-points): 3 s on 4 vCPUs (AMD EPYC).", "Together these used 23 vCPU-minutes."]}}